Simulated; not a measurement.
{"formula": "TlPmGeS4", "space_group": "P2_1/m", "property": "electric field gradients and quadrupole couplings", "method": {"name": "r²SCAN+rVV10", "program": "our DFT code", "known_error": "In our tests on 74 crystals, 83 quadrupole couplings of various elements lay typically 10% from the measured ones, and within 25% four times in five, though small ones can be far off."}, "notes": ["The gradients are for atoms at rest. Vzz is the tensor's principal value of largest size. A coupling is the size of eQVzz/h, for the isotope's tabulated quadrupole moment Q (Stone, IAEA, INDC(NDS)-0833, 2021). A site's number counts its element's sites in the structure's order.", "Spin–orbit coupling is left out, which can move the gradients at and beside Tl. In our tests it moved some heavy elements' by next to nothing, and Bi's in Bi₂Se₃ by over half.", "We haven't compared a gradient at Tl with measurement, so the known error doesn't cover it.", "Any hyperfine field from the 4f moments of Pm is left out.", "The remaining notes are on the crystal's structure and ground state.", "Pm is calculated as trivalent, with its 4f electrons held in the core, so their moment and levels are left out. Its PAW file is pslibrary's, regenerated with an added f projector that was set by agreement with VASP.", "The gap in r²SCAN+rVV10 is usually too narrow, but the 4f levels that are left out, above all Pr's and Tb's, can really lie inside a wide gap, and make the real one narrower still.", "The ground state's values with spin–orbit coupling are our DFT code's without it, plus the changes that VASP finds in r²SCAN, since our DFT code can't add it with our PAW files that hold 4f electrons in the core."], "caution": "Some of these results are doubtful; see the notes after them.", "structure": {"cell": {"a": 6.539, "b": 6.583, "c": 8.583, "beta": 107.87}, "sites": [["Tl", "2e", 0.2387, 0.25, 0.4341], ["Pm", "2e", 0.267, 0.25, 0.944], ["Ge", "2e", 0.7174, 0.25, 0.8146], ["S", "2e", 0.9168, 0.25, 0.0756], ["S", "2e", 0.9146, 0.25, 0.6505], ["S", "4f", 0.5076, 0.0088, 0.2213]], "relaxed_in": "r²SCAN+rVV10", "starting_structure": "a calculated one from the Alexandria database"}, "values": {"sites": {"Tl": {"Vzz_1e21_V_per_m2": 5.75, "asymmetry": 0.09}, "Pm": {"Vzz_1e21_V_per_m2": null}, "Ge": {"Vzz_1e21_V_per_m2": -2.97, "asymmetry": 0.15, "isotope": "73Ge", "quadrupole_coupling_size_MHz": 14.1, "highest_NQR_line_MHz": 2.34}, "S1": {"Vzz_1e21_V_per_m2": 12.7, "asymmetry": 0.06, "Vzz_axis": "towards a neighbouring Ge", "isotope": "33S", "quadrupole_coupling_size_MHz": 21.4, "highest_NQR_line_MHz": 10.7}, "S2": {"Vzz_1e21_V_per_m2": 14.8, "asymmetry": 0.04, "Vzz_axis": "towards a neighbouring Ge", "isotope": "33S", "quadrupole_coupling_size_MHz": 24.9, "highest_NQR_line_MHz": 12.4}, "S3": {"Vzz_1e21_V_per_m2": 11.3, "asymmetry": 0.04, "Vzz_axis": "towards a neighbouring Ge", "isotope": "33S", "quadrupole_coupling_size_MHz": 19.0, "highest_NQR_line_MHz": 9.48}}}, "ground_state": {"method": "r²SCAN+rVV10", "program": "our DFT code", "energy_above_hull_meV_per_atom": 0, "magnetic_order_without_4f_moments": "none"}, "notes_on_the_results": {"notes": ["In 10²¹ V/m², Vzz comes out as +11.1 (asymmetry 0.92) at Pm. That isn't given as a value, since the 4f electrons are frozen as a round shell, which leaves out their own gradient.", "By Löwdin's projections, S1's p orbital along the axis of Vzz holds 1.32 electrons, and the two across it 1.69 each on average; S2's p orbital along the axis of Vzz holds 1.28 electrons, and the two across it 1.68 each on average; S3's p orbital along the axis of Vzz holds 1.34 electrons, and the two across it 1.64 each on average. These counts move charge from anions to cations, so they compare only between sites with like neighbours, and to about 0.03 electron. In our tests such counts followed large changes of a gradient, but not always those of about 10%.", "Where the asymmetry is near 1, Vzz's sign and axis say little."]}, "run_times": {"this_property": ["Our DFT code, r²SCAN+rVV10 single point with electric field gradients (14 atoms, 120 k-points): 16 s on 16 vCPUs (Intel Xeon).", "Our DFT code, r²SCAN+rVV10 single point (14 atoms, 120 k-points): 21 s on 16 vCPUs (Intel Xeon).", "Together these used 9.9 vCPU-minutes."]}}